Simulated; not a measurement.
{"formula": "KPt2S3", "space_group": "R-3m", "property": "point defect", "of": {"defect": "interstitial H"}, "method": {"name": "DD-RSH-CAM supercell at one k-point, with the atoms held where r²SCAN left them after a search in PBEsol, and corrected for its size", "program": "VASP 6.6.1, with our DFT code for the band gap and the permittivities, and pydefect 0.10.1 for the correction", "known_error": "Hydrogen's levels were 0.13 eV from measured ones on average in eight semiconductors."}, "notes": ["Charges from +1 to −1 were calculated, in a supercell of 48 atoms whose images lie 10.4 Å apart. There, at one mean-value k-point, away from Γ, VASP relaxed twelve defect structures with PBEsol, and then, with r²SCAN, the best at each charge that the defect held. A relaxation stops, often at its first step in the second functional, once it is predicted to gain under 4 meV more in the first or 8 meV in the second, and that gain is counted. One that runs out of steps may have up to 50 meV left. The size correction (after Kumagai and Oba) uses a static permittivity of 5.4 to 13.2 by axis.", "Only its likeliest places were calculated, so a lower one may have been missed. Only the nearest neighbours are listed, so longer bonds may be left out.", "The remaining notes are on the crystal's structure and ground state.", "The gap in r²SCAN is typically 20 to 30% too narrow, by our tests."], "structure": {"cell": {"a": 7.087, "c": 19.208}, "sites": [["K", "6c", 0, 0, 0.194], ["Pt", "3a", 0, 0, 0], ["Pt", "9e", 0.5, 0, 0], ["S", "18h", 0.1704, 0.8296, 0.0613]], "relaxed_in": "r²SCAN", "starting_structure": "a measured one from the Crystallography Open Database"}, "values": {"host_band_gap_eV": 2.5, "stable_charges": [1, 0, -1], "transition_levels": [{"charges": "+1/0", "above_valence_band_eV": 0.71, "below_conduction_band_eV": 1.8}, {"charges": "0/-1", "above_valence_band_eV": 1.82, "below_conduction_band_eV": 0.68}]}, "ground_state": {"method": "r²SCAN", "program": "our DFT code", "energy_above_hull_meV_per_atom": 0, "magnetic_order": "none"}, "notes_on_the_results": {"notes": ["VASP then ran DD-RSH-CAM on three of the defect's structures and on the perfect cell, with the atoms held. Those are the states that were stable in r²SCAN or might become so, and the hybrid hasn't tested any other charge. The valence-band top is the perfect cell's highest level, moved by r²SCAN's step from its k-point to the true top, and the gap of 2.5 eV is DD-RSH-CAM's by our DFT code. These values leave out spin–orbit coupling, which narrows the ground state's gap by 0.10 eV. DD-RSH-CAM's share of exact exchange falls from 100% at short range to 13% at long range, which is the inverse of the crystal's electronic permittivity, and is half way between at 0.4 Å. Where a band edge is made of d levels whose shell isn't full, DD-RSH-CAM's gap can be far too wide: by 1 to 3 eV in the monoxides from MnO to NiO (Liu et al., 2020, J. Phys.: Condens. Matter 32, 015502). In our tests it is 0.7 eV too wide in TiO₂, whose shell is empty, and in LiCoO₂, whose cobalt has no moment, it is 6.5 eV where HSE06 gives 4.2.", "As the Fermi level rises through the gap, the defect's charge goes from +1 to 0, then −1. (+1/0) lies 0.71 eV above the valence-band top and 1.80 eV below the conduction-band bottom. (0/−1) lies 1.82 eV above the valence-band top and 0.68 eV below the conduction-band bottom.", "Counting from the valence-band top, the study from r²SCAN's energies, in HSE06's gap of 2.1 eV, has (+1/0) at 1.02 eV; (0/−1) at 1.60 eV. That puts (+1/0) 1.10 eV and (0/−1) 0.51 eV below HSE06's conduction-band bottom.", "At a charge of +1, it has 2 Pt at 1.77 Å. At a charge of 0, with one unpaired electron and 84% of the atoms' spin on one Pt and one S, it has 1 S at 1.37 Å. At a charge of −1, it has 1 S at 1.37 Å."]}, "run_times": {"this_property": ["Our DFT code, r²SCAN DFPT permittivity and Born charges with their ground state (12 atoms, 108 k-points, further k-points of its own for the field's response): 24 s on 16 vCPUs (AMD EPYC).", "Our DFT code, RPA@r²SCAN dielectric matrix at one q-point with its ground state (12 atoms, 4 k-points, 1,162 empty bands, 150 eV screening cutoff): 14 s on 16 vCPUs (AMD EPYC).", "Our DFT code, DD-RSH-CAM single point (12 atoms, 4×4×4 k-mesh): 38 s on 16 vCPUs (AMD EPYC).", "Our DFT code, r²SCAN single point (12 atoms, 50 k-points): 4 s on 4 vCPUs (Intel Xeon 6975P-C).", "Our DFT code, HSE06 single point (12 atoms, 4×4×4 k-mesh): 22 s on 16 vCPUs (AMD EPYC).", "Our DFT code, r²SCAN single point with band energies (12 atoms, 4×4×4 k-mesh, bands at 4 k-points): 9 s on 4 vCPUs (Intel Xeon).", "Our DFT code, r²SCAN DFPT Γ-point phonons, permittivity and Born charges with their ground state (12 atoms, 108 k-points, further k-points of its own for the field's response): 56 s on 16 vCPUs (AMD EPYC).", "pydefect, finite-size charge corrections, 14 runs: 1 to 3 s each on 4 vCPUs (AMD EPYC), summing to 27 s.", "Its runs, timed or not, include those on the perfect crystal, and the semilocal search for the defect's structures."]}}